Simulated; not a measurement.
{"formula": "Cs11Tl6Cl29", "space_group": "C2/m", "property": "spin–orbit splittings at the band edges", "method": {"name": "r²SCAN with spin–orbit coupling", "program": "dft", "known_error": "In our tests on 11 semiconductors with no atom heavier than tellurium, r²SCAN's split-off energies were typically 5% under the measured ones (in Carrier and Wei, arXiv:cond-mat/0403409), while its gaps are usually too narrow, and its spin splittings have had only one test against measurement (Sakano et al., arXiv:1205.3005)."}, "notes": ["The bands, and so the gap, were made self-consistent with spin–orbit coupling, with no atom moved.", "The crystal has an inversion, which with time reversal keeps every level twofold, so no band's spins are split.", "Coordinates of k are in the reciprocal axes of the conventional cell.", "The remaining notes are on the crystal's structure and ground state.", "The gap of a halide in r²SCAN+rVV10 is typically 25 to 35% too narrow, by our tests."], "values": {"r²SCAN_gap_without_the_coupling_eV": 1.77, "r²SCAN_gap_with_the_coupling_eV": 1.77, "valence_top_at": "zone-boundary point k = (1, 0, −0.5)", "conduction_bottom_at": "Γ", "valence_spin_splitting_meV": 0, "valence_spin_splitting_coefficient_α_eV_Å": 0, "conduction_spin_splitting_meV": 0, "conduction_spin_splitting_coefficient_α_eV_Å": 0}, "structure": {"cell": {"a": 42.363, "b": 7.409, "c": 9.186, "beta": 90.72}, "sites": [["Cs", "2a", 0, 0, 0], ["Cs", "4i", 0.0971, 0, 0.3453], ["Cs", "4i", 0.2146, 0, 0.8006], ["Cs", "4i", 0.3193, 0, 0.5559], ["Cs", "4i", 0.3532, 0, 0.0062], ["Cs", "4i", 0.45, 0, 0.3371], ["Tl", "4i", 0.1039, 0, 0.8178], ["Tl", "4i", 0.2288, 0, 0.2953], ["Tl", "4i", 0.4496, 0, 0.8147], ["Cl", "2b", 0, 0.5, 0], ["Cl", "4f", 0.25, 0.25, 0.5], ["Cl", "4i", 0.0525, 0, 0.6852], ["Cl", "4i", 0.144, 0, 0.0168], ["Cl", "4i", 0.1783, 0, 0.4384], ["Cl", "4i", 0.2861, 0, 0.2157], ["Cl", "4i", 0.3969, 0, 0.6727], ["Cl", "8j", 0.0253, 0.2516, 0.3311], ["Cl", "8j", 0.073, 0.2566, 0.0036], ["Cl", "8j", 0.1268, 0.261, 0.6748], ["Cl", "8j", 0.2131, 0.2629, 0.1339]], "relaxed_in": "r²SCAN+rVV10", "starting_structure": "a measured one from the Crystallography Open Database"}, "ground_state": {"method": "r²SCAN+rVV10", "program": "dft", "energy_above_hull_meV_per_atom": 0, "magnetic_order": "none"}, "notes_on_the_results": {"notes": ["Without the coupling, neither edge is a threefold level that lies clear of the other bands, so no split-off energy is given."]}, "run_times": {"this_property": ["r²SCAN single point, 2 runs (46 atoms): 12 s (9 k-points) and 21 s (30 k-points) on 16 vCPUs (AMD EPYC).", "r²SCAN single point with band energies, 2 runs (46 atoms, 9 k-points): 37 s (bands at 43 k-points) and 37 s (bands at 40 k-points) on 16 vCPUs (AMD EPYC).", "r²SCAN+SOC single point with band energies (46 atoms, 9 k-points, with a search for the band edges over many further k-points): 58 s on 16 vCPUs (AMD EPYC).", "Together these used 44 vCPU-minutes."]}}